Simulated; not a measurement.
{"formula": "SnO2", "space_group": "P4_2/mnm", "property": "sound speeds, the Debye temperature, and rough estimates of the thermal conductivity", "method": {"name": "Christoffel's equation for sound, starting from the crystal as relaxed in AM05", "program": "VASP 6.6.1", "run_in": "AM05", "by_quantity": ["Debye temperature, longitudinal speed of sound, transverse speed of sound: AM05, from the elastic constants"], "in_general": "The elastic constants, from strained cells in the ground state's own method, give the speeds and the Debye temperature. Cahill's model gives the conductivity of a glass, and Slack's formula a rough one for the crystal, with no scattering calculated and the anharmonicity guessed from Poisson's ratio. In our test on 51 measured crystals, with r²SCAN's elastic constants, Slack's was typically off by a factor of 2.6, either way. The ground state's own program gives the stresses. Our own scripts fit the elastic constants to them, and apply the published formulas."}, "structure": {"cell": {"a": 4.776, "c": 3.207}, "sites": [["Sn", "2a", 0, 0, 0], ["O", "4f", 0.3064, 0.3064, 0]], "relaxed_in": "AM05", "starting_structure": "a measured one from the Crystallography Open Database"}, "values": {"longitudinal_sound_speed_of_a_polycrystal_in_km/s": 6.69, "shear_sound_speed_of_a_polycrystal_in_km/s": 3.61, "Debye_mean_of_the_sound_speeds_in_km/s": 3.93, "highest_sound_speed_in_any_direction_in_km/s": 7.68, "lowest_sound_speed_in_any_direction_in_km/s": 2.3, "acoustic_impedance_of_a_polycrystal_in_MRayl": 45.8, "Debye_temperature_from_the_elastic_constants_in_K": 508, "least_lattice_thermal_conductivity_at_300_K_by_Cahill's_model_in_W/(m_K)": 1.2, "lattice_thermal_conductivity_at_300_K_by_Slack's_formula_in_W/(m_K)": 15.8}, "notes_on_the_results": {"notes": ["Sound, from the elastic constants by VASP's AM05: in a polycrystal 6.69 km/s lengthwise and 3.61 in shear, from a bulk modulus of 187 GPa, a shear modulus of 89.3 GPa and a density of 6.84 g/cm³. Its acoustic impedance is 45.8 MRayl.", "The three waves' speeds in km/s are 5.76, 5.26 and 3.63 along a; 7.68, 3.63 and 3.63 along c. Over all directions they range from 2.30 to 7.68.", "Debye temperature: 508 K, from a mean speed of 3.93 km/s, which is over the single crystal's directions and weights the slowest waves most.", "Cahill's model gives 1.20 W/(m K) at 300 K for the conductivity that its lattice would have as a glass, which is roughly the least that it could have.", "Slack's formula gives 16 W/(m K) at 300 K, for 6 atoms in the primitive cell and a Grüneisen parameter of 1.74, which is only guessed from Poisson's ratio, 0.29. No scattering of phonons was calculated."]}, "run_times": {"this_calculation": ["The learned potential PET-OMat, finite-difference Hessian to precondition DFT's relaxation, 4 runs (6 atoms): 8 to 9 s each on 4 vCPUs (AMD EPYC), summing to 34 s.", "VASP, AM05 relaxation in a fixed cell for the elastic constants, 4 runs (6 atoms, 648 k-points): from 84 s (3 steps) to 2.8 min (4 steps) on 16 vCPUs, summing to 8.3 min.", "Together these used 2.3 vCPU-hours."]}}